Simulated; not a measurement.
{"subject": "Segregation of Al to the coincidence interface of Rh(111) with two sheets of graphene", "series": ["Guests at the coincidence interface of Rh(111) with two sheets of graphene, in which the guest changes", "Al at the interfaces of Rh (fcc), in which the other material or the faces that meet changes"], "method": "Plane-wave PAW r²SCAN+rVV10, at a cutoff of 450 eV, with no spin–orbit coupling, zero-point energy or entropy. The periodic cell has 155 sites and one guest for every 0.81 nm² of the interface, 9.7 Å from its images. Its size is fixed, and its second interface, whose atoms are held, is 15.8 Å away across the Rh. The learned potential PET-MAD proposed forms at the interface from 25 starts. r²SCAN+rVV10 relaxed 6 of those forms, mostly the likeliest to be lowest. The perfect crystal, in a cell of 108 sites, was searched likewise. The starts had the guest both on sites and in holes, and an atom that it replaces goes to the perfect crystal. A guest beside a vacancy wasn't tried, and a large one may lie lower there. Nor was it tried on the sites of the C or inside that, where it may lie lower. Relaxations ran to 0.015 eV/Å, looser than the program's default, on 6 k-points with a Gaussian smearing of 0.25 eV. Each energy is a single point on 35 k-points, at a smearing of 0.15 eV, with a search for lower electronic states, extrapolated to no smearing. In those the program solves a few k-points and interpolates to the rest, which isn't its default, and the search's trials take a coarser mesh. The other cells' meshes are about as dense. The other methods are such single points on r²SCAN+rVV10's lowest structures, scaled to their own volume of Rh: rev-vdW-DF2 (390 eV, lengths × 1.0064) and RPBE+D4 (390 eV, lengths × 0.995). Neighbours are an element's atoms up to 1.25 times as far as its nearest. A segregation energy is a form's energy less that of the guest's lowest form in the perfect crystal, so a negative one means that the interface binds it. Whether the guest would dissolve or precipitate isn't tested.", "known_errors": "In our tests on 6 cases at interfaces, twice the area moved the lowest segregation energy by 0.04 eV on average (8% of the mean size, and at most 0.11 eV), and the change in the work of separation by 0.07 eV on average (8% of the mean size, and at most 0.18 eV). Harder searches on other potentials found a form over 0.05 eV lower, in the bulk or at the interface, in none of 20 random cases, and on the faces in 4 of 20. None of those tests had a compound wire or SiO2. ", "lab_check": "Too few measurements could be compared to pass or fail our segregation energies at interfaces. Against the only one, a loosely measured enthalpy at Al's interface with Al₂O₃, r²SCAN bound the guest too weakly, by 57% of the measured size.", "clean_interface": {"method": "r²SCAN+rVV10", "surface_cells_of_wire_and_partner": [13, 16], "angle_between_their_shortest_lattice_vectors_deg": 13.9, "wire_strain_percent": 0, "partner_principal_strains_percent": [-1.6, -1.6], "wire_thickness_A": 15.8, "partner_thickness_A": 6.4, "wire_atoms_in_a_full_layer": 13, "wire_atoms_added_at_the_interface": 0, "wires_outer_layers": [{"atoms": 13, "spacing_from_the_partners_first_layer_A": 3.16}], "pairs_across_the_interface": {"Rh-C": {"shortest_A": 2.91}}, "work_of_separation_J_m2": 0.61, "work_of_parting_one_layer_within_the_wire_J_m2": 5.23, "found_by": "learned potentials' searches over translations and the number of the wire's atoms, with the lowest forms relaxed in r²SCAN+rVV10. The orientation and termination were chosen, and the interface was kept sharp."}, "doubts": ["Some of these results are doubtful; see the notes after them."], "in_the_perfect_crystal": [{"form": "in place of Rh", "r²SCAN+rVV10": {"site_without_the_guest": {"neighbours": "12 Rh at a mean 2.68 Å", "Voronoi_volume_A3": 13.6}, "guest_to_neighbours_A": {"Rh": [2.67, 2.67, 2.67, 2.67, 2.67, 2.67, 2.67, 2.67, 2.67, 2.67, 2.67, 2.67]}, "guest_Voronoi_volume_A3": 13.4, "largest_move_of_the_host_A": 0.01, "guest_Bader_charge_e": 2.14}}], "at_the_interface": [{"form": "in place of Rh, 3.7 Å from the plane", "such_places_per_nm2": 3.71, "r²SCAN+rVV10": {"site_without_the_guest": {"neighbours": "12 Rh at a mean 2.67 Å", "Voronoi_volume_A3": 13.4}, "guest_to_neighbours_A": {"Rh": [2.6, 2.6, 2.6, 2.66, 2.66, 2.67, 2.67, 2.67, 2.67, 2.68, 2.68, 2.69]}, "guest_Voronoi_volume_A3": 13.2, "largest_move_of_the_host_A": 0.03, "guest_Bader_charge_e": 2.2, "segregation_energy_eV": -0.33}}, {"form": "in place of Rh, 3.7 Å from the plane", "such_places_per_nm2": 3.71, "r²SCAN+rVV10": {"site_without_the_guest": {"neighbours": "12 Rh at a mean 2.67 Å", "Voronoi_volume_A3": 13.4}, "guest_to_neighbours_A": {"Rh": [2.6, 2.6, 2.6, 2.67, 2.67, 2.67, 2.67, 2.67, 2.67, 2.68, 2.68, 2.68]}, "guest_Voronoi_volume_A3": 13.2, "largest_move_of_the_host_A": 0.05, "guest_Bader_charge_e": 2.2, "segregation_energy_eV": -0.32}}, {"form": "in place of Rh, 3.7 Å from the plane (the tightest site)", "such_places_per_nm2": 3.71, "r²SCAN+rVV10": {"site_without_the_guest": {"neighbours": "12 Rh at a mean 2.67 Å", "Voronoi_volume_A3": 13.4}, "guest_to_neighbours_A": {"Rh": [2.6, 2.6, 2.6, 2.66, 2.67, 2.67, 2.67, 2.67, 2.67, 2.68, 2.68, 2.68]}, "guest_Voronoi_volume_A3": 13.2, "largest_move_of_the_host_A": 0.03, "guest_Bader_charge_e": 2.2, "segregation_energy_eV": -0.32}}, {"form": "in place of Rh, 3.7 Å from the plane", "such_places_per_nm2": 1.24, "r²SCAN+rVV10": {"site_without_the_guest": {"neighbours": "12 Rh at a mean 2.67 Å", "Voronoi_volume_A3": 13.4}, "guest_to_neighbours_A": {"Rh": [2.6, 2.6, 2.6, 2.67, 2.67, 2.67, 2.67, 2.67, 2.67, 2.68, 2.68, 2.68]}, "guest_Voronoi_volume_A3": 13.2, "largest_move_of_the_host_A": 0.04, "guest_Bader_charge_e": 2.2, "segregation_energy_eV": -0.32}}, {"form": "in place of Rh, 3.7 Å from the plane", "such_places_per_nm2": 3.71, "r²SCAN+rVV10": {"site_without_the_guest": {"neighbours": "12 Rh at a mean 2.67 Å", "Voronoi_volume_A3": 13.4}, "guest_to_neighbours_A": {"Rh": [2.6, 2.6, 2.61, 2.66, 2.66, 2.67, 2.67, 2.67, 2.67, 2.69, 2.69, 2.69]}, "guest_Voronoi_volume_A3": 13.2, "largest_move_of_the_host_A": 0.03, "guest_Bader_charge_e": 2.19, "segregation_energy_eV": -0.3}}, {"form": "in place of Rh, 1.6 Å from the plane (the roomiest site)", "such_places_per_nm2": 3.71, "r²SCAN+rVV10": {"site_without_the_guest": {"neighbours": "9 Rh at a mean 2.67 Å and 9 C at a mean 3.74 Å", "Voronoi_volume_A3": 16.2}, "guest_to_neighbours_A": {"Rh": [2.62, 2.62, 2.62, 2.67, 2.67, 2.67, 2.67, 2.68, 2.68], "C": [3.45, 3.55, 3.57, 3.7, 3.75, 3.8, 3.96, 4.14, 4.22]}, "guest_Voronoi_volume_A3": 16.3, "largest_move_of_the_host_A": 0.06, "guest_Bader_charge_e": 1.83, "segregation_energy_eV": -0.22}}], "lowest_form": {"segregation_energy_eV": {"r²SCAN+rVV10": -0.33, "rev-vdW-DF2": -0.27, "RPBE+D4": -0.32}, "agreement": "The methods agree on the sign. In r²SCAN+rVV10, rev-vdW-DF2 and RPBE+D4 the interface binds the guest. They span 0.06 eV, or 18% of the largest."}, "cohesion": {"method": "The cell is parted between its two materials by 13 Å of vacuum, with a dipole correction, and relaxed. The change in the work of separation is the guest's energy on the faces less that in its lowest form at the interface (Rice and Wang's measure), so a positive one strengthens it and a negative one embrittles it. This is ideal brittle parting, with no plasticity, and it matters only as far as the guest gathers there. r²SCAN+rVV10 relaxed 6 of the potential's forms on the faces. The two materials stay joined at the cell's second interface.", "lab_check": "This sort missed its lab check, of the sign of a guest's effect on adhesion. With the guest in the lowest form that counted on either face, r²SCAN (in some cases r²SCAN+rVV10) had the right sign in 12 of 13 cases where it lowers a measured adhesion, and in 6 of 11 where it raises one (3 of 11 before we found values on oxides' faces unsound, and stopped counting them). With the guest kept on the wire's face those were 9 of 13 and 9 of 11. Most of the measurements are loose, and a bare face can be far more reactive than a real one.", "doubts": ["Some of these results are doubtful; see the notes after them."], "with_the_guest_on_the_face_of_the_wire": {"form": "in place of Rh, in the outermost plane of the face of Rh", "r²SCAN+rVV10": {"site_without_the_guest": {"neighbours": "9 Rh at a mean 2.67 Å"}, "guest_to_neighbours_A": {"Rh": [2.66, 2.66, 2.66, 2.68, 2.68, 2.68, 2.68, 2.68, 2.68]}, "largest_move_of_the_host_A": 0.58, "guest_Bader_charge_e": 1.78, "change_in_work_function_eV": -0.04, "segregation_energy_eV": -0.31}, "change_in_work_of_separation_eV_per_guest": {"r²SCAN+rVV10": 0.02, "rev-vdW-DF2": -0.04, "RPBE+D4": -0.09}, "at_this_coverage": {"r²SCAN+rVV10": {"J_m2": 0.0, "percent_of_the_clean_work": 0.7}}, "agreement": "In RPBE+D4 it lowers the work of separation of the interface. In r²SCAN+rVV10 and rev-vdW-DF2 the value is within 0.05 eV of zero. They span 0.11 eV, or 122% of the largest."}, "with_the_guest_on_the_face_of_the_other_material": {"form": "added, 1.9 Å beyond the outermost plane of the face of C", "r²SCAN+rVV10": {"guest_to_neighbours_A": {"C": [2.49, 2.5, 2.5, 2.51, 2.53, 2.53]}, "largest_move_of_the_host_A": 0.5, "guest_Bader_charge_e": 0.84, "change_in_work_function_eV": -0.88, "segregation_energy_eV": 4.72}, "change_in_work_of_separation_eV_per_guest": {"r²SCAN+rVV10": 5.05, "rev-vdW-DF2": 4.39, "RPBE+D4": 5.15}, "at_this_coverage": {"r²SCAN+rVV10": {"J_m2": 1.0, "percent_of_the_clean_work": 164.2}}, "agreement": "The methods agree on the sign. In r²SCAN+rVV10, rev-vdW-DF2 and RPBE+D4 it raises the work of this parting, which isn't the easiest. They span 0.76 eV, or 15% of the largest."}, "notes_on_the_results": {"doubts": ["The host's moves on the faces count from a stored cell, which moves by up to 0.3 Å with no guest.", "In r²SCAN+rVV10, on the faces, the cell without the guest is magnetic, which may be an artefact.", "In RPBE+D4, on the faces, the program questioned a state or an energy (dispersion_reference_change)."]}}, "structure": {"about": "The lowest form at the interface, relaxed in r²SCAN+rVV10, in Å, from the guest outwards. The interface is normal to z.", "cell": [[9.375, 2.32, 0.0], [-6.696, 6.959, 0.0], [0.0, 0.0, 22.198]], "atoms": "Al 0.00 0.00 0.00; Rh 0.00 1.53 2.10; Rh -1.34 -0.77 2.10; Rh 1.32 -0.77 2.11; Rh -1.32 2.31 -0.03; Rh 1.32 -2.31 -0.04; Rh -1.34 -2.30 -0.04; Rh 2.67 -0.01 -0.03; Rh 1.34 2.30 -0.03; Rh -2.67 0.01 -0.04; Rh 0.00 -1.54 -2.19; Rh 1.33 0.77 -2.19; Rh -1.34 0.77 -2.20; Rh 0.00 -3.08 2.11; Rh -2.68 1.55 2.11; Rh 2.67 1.54 2.13; Rh 2.67 -1.54 -2.20; Rh -2.67 -1.54 -2.20; Rh 0.00 3.08 -2.20; Rh 2.68 -3.09 2.10; Rh -1.35 3.86 2.11; Rh -4.02 -0.77 2.11; Rh 1.34 3.87 2.11; Rh -2.67 -3.11 2.11; Rh 4.03 -0.77 2.12; Rh 4.01 -2.31 -0.03; Rh -4.01 2.31 -0.04; Rh 4.02 0.77 -2.20; Rh -1.34 -3.87 -2.20; Rh -2.68 3.09 -2.20; Rh 1.34 -3.87 -2.20; Rh 2.68 3.10 -2.20; Rh -4.02 0.77 -2.20; Rh 1.33 -0.77 -4.39; Rh -1.34 -0.77 -4.39; Rh 0.00 1.54 -4.40; C 0.70 -0.38 5.22; C 0.36 0.97 5.20; Rh 5.37 0.00 -0.03; Rh -5.37 0.00 -0.04; Rh 0.00 -3.10 -4.40; Rh 2.68 1.55 -4.41; Rh -2.69 1.55 -4.41; C -0.31 -1.35 5.29; C -0.98 1.36 5.33; C -1.65 -0.96 5.31; C 1.36 1.94 5.13; C 2.04 -0.77 5.22; C -1.98 0.39 5.35; C 2.71 1.55 5.07; C 0.03 -2.70 5.31; Rh -5.36 1.56 2.10; C 3.04 0.20 5.14; Rh 5.36 -1.55 -2.20; Rh -4.01 -0.78 -4.40; Rh -2.67 -3.09 -4.39; Rh 2.68 -3.09 -4.40; Rh 1.34 3.86 -4.40; Rh -1.34 3.86 -4.40; Rh 4.02 -0.78 -4.40; C -1.31 2.71 5.39; C 2.37 -2.12 5.34; C -2.65 -1.93 5.29; C 1.03 3.29 5.20; C 1.37 -3.09 5.35; C -3.32 0.78 5.34; C -0.31 3.68 5.32; C -0.98 -3.67 5.29; Rh 0.00 0.00 -6.59; C -2.32 -3.28 5.30; C -3.99 -1.54 5.22; C -4.32 -0.19 5.21; C -2.65 3.10 5.45; C 4.38 -0.19 5.21; C -3.66 2.13 5.40; C 3.71 -2.51 5.40; Rh 6.69 -2.33 -0.04; Rh -6.69 2.33 -0.04; Rh -5.36 1.55 -4.40; Rh -1.34 -2.32 -6.59; Rh 1.34 2.32 -6.60; Rh -2.68 0.00 -6.60; Rh 2.68 0.00 -6.60; Rh 1.35 -2.32 -6.60; Rh -1.34 2.32 -6.60; C 4.71 -1.54 5.34; C -5.66 0.20 5.14; C -4.99 2.52 5.34; Rh -4.01 2.32 -6.59; Rh 4.02 -2.32 -6.60; C -6.00 1.55 5.21; C 6.05 -1.93 5.34; C 1.67 0.57 8.26; Rh 5.36 0.00 -6.59; Rh -5.36 0.00 -6.59; C 0.67 -0.39 8.51; C 1.33 1.93 8.26; C -0.66 0.00 8.70; C 3.02 0.19 8.26; C 0.00 2.32 8.51; C -0.99 1.35 8.71; Rh 1.33 0.77 -8.75; Rh -0.01 -1.55 -8.75; Rh -1.35 0.76 -8.77; C 1.01 -1.73 8.71; C 2.34 2.91 8.26; C -1.67 -0.95 8.97; C -7.34 1.94 5.21; C 3.35 -1.16 8.51; C -3.03 -0.58 8.71; C 2.35 -2.11 8.70; C 4.03 1.16 8.26; Rh -2.67 -1.55 -8.75; Rh -0.01 3.10 -8.76; Rh 2.68 -1.56 -8.76; C -3.36 0.77 8.70; C 0.01 -2.72 8.97; C -1.34 -2.32 9.02; C -2.34 1.72 8.96; C -0.32 3.66 8.70; C -4.02 -1.54 8.51; C 0.33 -4.07 8.70; Rh -1.34 -3.86 -8.75; Rh 2.68 3.11 -8.75; Rh -4.01 0.78 -8.76; Rh 4.03 0.77 -8.75; Rh 1.33 -3.86 -8.77; Rh -6.70 2.32 -6.58; Rh 6.69 -2.33 -6.59; Rh -2.68 3.09 -8.77; C -4.69 1.16 8.51; C -2.36 -3.30 8.97; C -2.68 3.09 8.99; C 2.67 -3.47 8.96; C 4.68 -1.53 8.71; C -5.69 0.20 8.26; C -5.03 2.50 8.71; Rh 5.37 -1.55 -8.77; C 5.68 -0.57 8.70; C 5.04 -2.89 8.96; Rh 1.34 -0.75 -10.90; Rh 0.02 1.55 -10.90; Rh -1.36 -0.77 -10.97; Rh 2.68 1.55 -10.87; Rh 0.02 -3.08 -10.97; Rh -2.66 1.54 -10.97; C -7.37 1.93 8.51; Rh 4.00 -0.76 -10.90; Rh 1.36 3.86 -10.90; Rh -4.03 -0.79 -10.90; C 7.37 -2.34 8.71; Rh -2.67 -3.12 -10.97; Rh 2.67 -3.11 -10.97; Rh -1.35 3.88 -10.97; Rh -5.36 1.53 -10.90"}, "notes_on_the_results": {"doubts": ["In RPBE+D4, at the interface, the program questioned a state or an energy (dispersion_reference_change)."]}, "run_times": ["r²SCAN+rVV10 stresses of the perfect crystal, for its lattice, in the DFT code (1 atoms): 10 s on 16 vCPUs (AMD EPYC).", "relaxations with the learned potential PET-MAD, which propose the guest's sites, 3 runs (108 to 155 atoms): 72 to 217 s each on 16 vCPUs (AMD EPYC, Intel Xeon).", "r²SCAN+rVV10 relaxation, 11 runs (108 to 155 atoms): 114 to 1,766 s each on 8 vCPUs (AMD EPYC, Intel Xeon).", "r²SCAN+rVV10 single point, with a search for lower electronic states, in the DFT code, 9 runs (108 to 155 atoms): 332 to 3,708 s each on 16 vCPUs (AMD EPYC, Intel Xeon).", "rev-vdW-DF2 stresses of the perfect crystal, for its lattice, in the DFT code (1 atoms): 8 s on 16 vCPUs (AMD EPYC).", "rev-vdW-DF2 single point, with a search for lower electronic states, in the DFT code (108 atoms): 192 s on 16 vCPUs (AMD EPYC).", "rev-vdW-DF2 single point, with a search for lower electronic states, in the DFT code, 3 runs (108 to 155 atoms): 19 to 27 s each on one H200.", "RPBE+D4 stresses of the perfect crystal, for its lattice, in the DFT code (1 atoms): 10 s on 16 vCPUs (AMD EPYC).", "RPBE+D4 single point, with a search for lower electronic states, in the DFT code (108 atoms): 320 s on 16 vCPUs (AMD EPYC).", "RPBE+D4 single point, with a search for lower electronic states, in the DFT code, 3 runs (108 to 155 atoms): 18 to 25 s each on one H200.", "rev-vdW-DF2 single point, with a search for lower electronic states, in the DFT code, 4 runs (155 to 156 atoms): 21 to 31 s each on one H100.", "RPBE+D4 single point, with a search for lower electronic states, in the DFT code, 4 runs (155 to 156 atoms): 20 to 45 s each on one H100.", "r²SCAN+rVV10 relaxation (155 atoms): 44 s on one H200.", "r²SCAN+rVV10 relaxation, 11 runs (155 to 156 atoms): 16 to 39 s each on one H100.", "r²SCAN+rVV10 single point, with a search for lower electronic states, in the DFT code (155 atoms): 114 s on one H200.", "r²SCAN+rVV10 single point, with a search for lower electronic states, in the DFT code, 3 runs (155 to 156 atoms): 66 to 105 s each on one H100."]}